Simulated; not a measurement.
{"formula": "Te2Se", "space_group": "P6_3/mmc", "property": "plasma frequency and Fermi velocity", "method": {"name": "r²SCAN+rVV10", "program": "The DFT code and BoltzTraP2 26.3.1", "known_error": "In our tests on 28 metals, its plasma frequencies missed the measured ones by 13% in the median and were mostly too high, most of all in the magnets Fe and FeSn, at 1.7 and 2.6 times the measured."}, "notes": ["BoltzTraP2 interpolated the bands from 11985 irreducible k-points. The sums over the Fermi surface are at 300 K, without spin–orbit coupling. The plasma frequency is Drude's, unscreened. All electrons are taken to have one mean free path λ, which isn't calculated. Correlations that make electrons heavier are left out."], "caution": "Some of these results are doubtful; see the notes after them.", "values": {"plasma_frequency_eV": 1.22, "rms_fermi_velocity_1e5_m_per_s": 4.45, "resistivity_times_mean_free_path_1e-16_ohm_m2": 164, "lowest_plasma_frequency_eV": 1.11, "highest_plasma_frequency_eV": 1.41, "resistivity_times_mean_free_path_along_best_axis_1e-16_ohm_m2": 125, "resistivity_times_mean_free_path_along_worst_axis_1e-16_ohm_m2": 195}, "structure": {"cell": {"a": 4.103, "c": 11.698}, "sites": [["Te", "4f", "1/3", "2/3", 0.0802], ["Se", "2b", 0, 0, 0.25]], "relaxed_in": "r²SCAN+rVV10", "starting_structure": "a calculated one from the Alexandria database"}, "ground_state": {"method": "r²SCAN+rVV10", "program": "dft", "energy_above_hull_meV_per_atom": 121, "magnetic_order": "none"}, "notes_on_the_results": {"notes": ["The plasma frequency is 1.11 eV in the ab plane and 1.41 along c, with a root mean square of 1.22. On their own k-mesh, these sums have 0.082 states per eV and atom at the Fermi level.", "The resistivity times λ is 195 × 10⁻¹⁶ Ω m² in the ab plane and 125 along c, with a harmonic mean of 164.", "In this method it has few carriers, whose number rests on a slight overlap of the bands, so these figures are only rough.", "The remaining notes are on the crystal's structure and ground state.", "The crystal lies 121 meV per atom above another structure of this formula, one from our own calculations in space group C2, whose strongest bonds, judged by their lengths, form chains.", "The ground state's bands, in r²SCAN+rVV10, touch or overlap only slightly, and that functional can close a real gap.", "Spin–orbit coupling takes the ground state's density of states at the Fermi level from 0.09 to 0.12 per eV per atom."]}, "run_times": {"this_property": ["r²SCAN+rVV10 single point with band energies (6 atoms, 400 k-points, bands at 48 k-points): 13 s on 4 vCPUs (Intel Xeon).", "r²SCAN+rVV10 single point with band energies, 17 runs (6 atoms, 400 k-points): from 5 s (bands at 120 k-points) to 32 s (bands at 2,397 k-points) on 16 vCPUs, summing to 5.2 min.", "BoltzTraP2, band interpolation and Boltzmann transport, 5 runs (6 atoms): from 5 s (4 bands, 48 irreducible k-points) to 25 s (5 bands, 1,656 irreducible k-points) on 4 vCPUs (Intel Xeon), summing to 54 s.", "BoltzTraP2, band interpolation and Boltzmann transport, 2 runs (6 atoms, 5 bands): 1.8 min (4,356 irreducible k-points) and 18 min (11,985 irreducible k-points) on 32 vCPUs (Intel Xeon).", "Together these used 12 vCPU-hours."]}}